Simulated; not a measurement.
{"material": "Si₀.₅₃₁₂₅Ge₀.₄₆₈₇₅/Si₀.₇₅Ge₀.₂₅ on Si₀.₇₅Ge₀.₂₅(110)", "family": "junctions of silicon, germanium and tin", "design": {"substrate": "Si0.75Ge0.25", "face": "110", "first": "Si0.53125Ge0.46875", "second": "Si0.75Ge0.25"}, "junction": "Si₀.₅₃₁₂₅Ge₀.₄₆₈₇₅/Si₀.₇₅Ge₀.₂₅ on Si₀.₇₅Ge₀.₂₅(110)", "substrate": "Si0.75Ge0.25", "face": "110", "method": "VASP. Each layer is strained to the substrate's lattice and relaxed in r²SCAN+rVV10. Its band edges are HSE06's, plus the shift that spin–orbit coupling gives the valence edge in r²SCAN. A superlattice of the two, relaxed in r²SCAN, lines them up. An alloy's conduction edge is the centre of its lowest unfolded valley. Its valence edge comes from the centre of its cell's three top levels, split again by the standard three-band formula, with its parents' calculated splitting under this strain and the cell's own strength of spin–orbit coupling.", "check_against_measurements": {"summary": "Against 19 measured junctions on (001), the barrier for holes missed by 0.10 eV on average, which passed narrowly. Most were measured by only one laboratory each, 17 have pure silicon as one side, and only three differ in tin, by up to 10%. The four barriers for electrons all join silicon to alloys with at most 35% germanium, so those in germanium-rich or tin alloys are unchecked, as are junctions of germanium with its tin alloys, the (110) face and the gaps.", "properties": {"barrier for holes": {"bar": "met", "least_change_taken_as_resolved": "0.2 eV"}, "barrier for electrons": {"bar": "missed, with only four measured junctions against the six needed, though those were 0.05 eV off on average", "least_change_taken_as_resolved": "0.2 eV"}}}, "limits": "The atoms are at rest and the interfaces abrupt. Each layer is taken as coherent and uniform, whether or not it could be grown so. This method's gaps are mostly too small, by up to about 0.3 eV in cubic III–V compounds, 0.5 in cubic II–VI ones and 0.9 in ZnO, so it can close a narrow gap that is really open. Against the centre of the top levels in cells of 256 atoms, in r²SCAN without spin–orbit coupling, an alloy's valence edge was mostly within 0.04 eV, but up to 0.12 too low in alloys of very unlike anions, whose highest, partly localised level lay up to 0.18 above it. The small cell also mixes the valleys, so the conduction edge can lie 0.3 eV above the cell's lowest level, and is then uncertain by about 0.1.", "definition": "A barrier is the step in energy that a carrier meets in passing from the first layer into the second, as the mean of the superlattice's two interfaces. For electrons it is the second layer's conduction edge less the first's, and for holes the first layer's valence edge less the second's.", "barriers_eV": {"HSE06": {"electrons": -0.078, "holes": 0.222}, "HSE06 with spin–orbit coupling": {"electrons": -0.078, "holes": 0.231}}, "alignment_as_calculated": "of type II, with electrons in the second layer and holes in the first, whose edges lie 0.80 eV apart, though its smaller barrier is near enough to zero for the method's error to change the type", "first_layer": {"material": "Si0.53125Ge0.46875", "cell": "one special quasirandom structure of 32 atoms", "unstrained_a_by_Vegards_law_A": 5.534, "mean_strain_in_plane_percent": -0.87, "strain_along_growth_axis_percent": 0.22, "mean_tensile_stress_in_plane_GPa": -1.5, "mean_bond_lengths_A": {"Ge–Ge": 2.426, "Si–Ge": 2.386, "Si–Si": 2.349}, "band_gap_eV": {"HSE06": 0.93, "HSE06 with spin–orbit coupling": 0.882}, "HSE06_valleys_above_conduction_edge_eV": {"Δ": [0.09, 0.09, 0.0], "X": [0.22, 0.22, 0.09], "L": [0.66, 0.68, 0.55, 0.54], "Γ": [1.73]}, "splitting_of_top_two_valence_bands_from_its_parents_under_this_strain_eV": 0.061, "small_cells_own_highest_level_above_the_valence_edge_eV": -0.001, "structure_before_relaxing": {"cell_A": [[7.758, 0.0, 0.0], [0.0, 10.972, 0.0], [0.0, 0.0, 7.867]], "symbols": ["Ge", "Si", "Si", "Ge", "Si", "Ge", "Si", "Si", "Ge", "Si", "Ge", "Si", "Si", "Ge", "Ge", "Ge", "Ge", "Si", "Si", "Si", "Si", "Ge", "Si", "Ge", "Si", "Si", "Ge", "Ge", "Si", "Ge", "Ge", "Si"], "positions_A": [[0.0, 0.0, 0.983], [0.0, 1.372, 2.95], [1.94, 2.743, 2.95], [1.94, 4.114, 0.983], [0.0, 0.0, 4.917], [0.0, 1.372, 6.884], [1.94, 2.743, 6.884], [1.94, 4.114, 4.917], [0.0, 5.486, 0.983], [0.0, 6.858, 2.95], [1.94, 8.229, 2.95], [1.94, 9.6, 0.983], [0.0, 5.486, 4.917], [0.0, 6.858, 6.884], [1.94, 8.229, 6.884], [1.94, 9.6, 4.917], [3.879, 0.0, 0.983], [3.879, 1.372, 2.95], [5.819, 2.743, 2.95], [5.819, 4.114, 0.983], [3.879, 0.0, 4.917], [3.879, 1.372, 6.884], [5.819, 2.743, 6.884], [5.819, 4.114, 4.917], [3.879, 5.486, 0.983], [3.879, 6.858, 2.95], [5.819, 8.229, 2.95], [5.819, 9.6, 0.983], [3.879, 5.486, 4.917], [3.879, 6.858, 6.884], [5.819, 8.229, 6.884], [5.819, 9.6, 4.917]]}, "structure_after_relaxing": {"cell_A": [[7.758, 0.0, 0.0], [0.0, 10.972, 0.0], [0.0, 0.0, 7.844]], "symbols": ["Ge", "Si", "Si", "Ge", "Si", "Ge", "Si", "Si", "Ge", "Si", "Ge", "Si", "Si", "Ge", "Ge", "Ge", "Ge", "Si", "Si", "Si", "Si", "Ge", "Si", "Ge", "Si", "Si", "Ge", "Ge", "Si", "Ge", "Ge", "Si"], "positions_A": [[0.03, 0.027, 1.011], [-0.001, 1.399, 2.967], [1.942, 2.727, 2.981], [1.965, 4.077, 0.995], [-0.028, 0.027, 4.873], [-0.001, 1.4, 6.837], [1.943, 2.778, 6.826], [1.941, 4.11, 4.888], [-0.03, 5.468, 1.01], [0.001, 6.827, 2.969], [1.944, 8.199, 2.922], [1.94, 9.597, 0.996], [0.028, 5.468, 4.873], [0.001, 6.829, 6.833], [1.945, 8.257, 6.881], [1.943, 9.644, 4.885], [3.85, 0.027, 1.011], [3.879, 1.394, 2.97], [5.815, 2.727, 2.926], [5.794, 4.078, 0.995], [3.906, 0.026, 4.872], [3.879, 1.394, 6.833], [5.814, 2.778, 6.88], [5.818, 4.111, 4.889], [3.906, 5.466, 1.01], [3.88, 6.806, 2.946], [5.816, 8.199, 2.983], [5.819, 9.594, 0.995], [3.852, 5.468, 4.874], [3.879, 6.805, 6.86], [5.814, 8.256, 6.82], [5.815, 9.644, 4.884]]}}, "second_layer": {"material": "Si0.75Ge0.25", "cell": "one special quasirandom structure of 32 atoms", "unstrained_a_by_Vegards_law_A": 5.486, "mean_strain_in_plane_percent": 0.0, "strain_along_growth_axis_percent": -0.17, "mean_tensile_stress_in_plane_GPa": 0.2, "mean_bond_lengths_A": {"Ge–Ge": 2.43, "Si–Ge": 2.39, "Si–Si": 2.358}, "band_gap_eV": {"HSE06": 1.074, "HSE06 with spin–orbit coupling": 1.035}, "HSE06_valleys_above_conduction_edge_eV": {"Δ": [0.01, 0.01, 0.0], "X": [0.1, 0.13, 0.08], "L": [0.75, 0.77, 0.78, 0.79], "Γ": [2.07]}, "splitting_of_top_two_valence_bands_from_its_parents_under_this_strain_eV": 0.0, "small_cells_own_highest_level_above_the_valence_edge_eV": 0.007, "structure_before_relaxing": {"cell_A": [[7.758, 0.0, 0.0], [0.0, 10.972, 0.0], [0.0, 0.0, 7.758]], "symbols": ["Si", "Si", "Si", "Ge", "Si", "Si", "Si", "Si", "Ge", "Si", "Si", "Si", "Ge", "Si", "Si", "Si", "Si", "Si", "Si", "Si", "Si", "Ge", "Ge", "Si", "Ge", "Si", "Ge", "Si", "Si", "Ge", "Si", "Si"], "positions_A": [[0.0, 0.0, 0.97], [0.0, 1.372, 2.909], [1.94, 2.743, 2.909], [1.94, 4.114, 0.97], [0.0, 0.0, 4.849], [0.0, 1.372, 6.789], [1.94, 2.743, 6.789], [1.94, 4.114, 4.849], [0.0, 5.486, 0.97], [0.0, 6.858, 2.909], [1.94, 8.229, 2.909], [1.94, 9.6, 0.97], [0.0, 5.486, 4.849], [0.0, 6.858, 6.789], [1.94, 8.229, 6.789], [1.94, 9.6, 4.849], [3.879, 0.0, 0.97], [3.879, 1.372, 2.909], [5.819, 2.743, 2.909], [5.819, 4.114, 0.97], [3.879, 0.0, 4.849], [3.879, 1.372, 6.789], [5.819, 2.743, 6.789], [5.819, 4.114, 4.849], [3.879, 5.486, 0.97], [3.879, 6.858, 2.909], [5.819, 8.229, 2.909], [5.819, 9.6, 0.97], [3.879, 5.486, 4.849], [3.879, 6.858, 6.789], [5.819, 8.229, 6.789], [5.819, 9.6, 4.849]]}, "structure_after_relaxing": {"cell_A": [[7.758, 0.0, 0.0], [0.0, 10.972, 0.0], [0.0, 0.0, 7.745]], "symbols": ["Si", "Si", "Si", "Ge", "Si", "Si", "Si", "Si", "Ge", "Si", "Si", "Si", "Ge", "Si", "Si", "Si", "Si", "Si", "Si", "Si", "Si", "Ge", "Ge", "Si", "Ge", "Si", "Ge", "Si", "Si", "Ge", "Si", "Si"], "positions_A": [[0.008, 0.005, 0.972], [-0.003, 1.362, 2.912], [1.939, 2.7, 2.932], [1.931, 4.067, 0.971], [0.004, -0.0, 4.837], [0.023, 1.349, 6.769], [1.919, 2.726, 6.748], [1.955, 4.09, 4.836], [-0.018, 5.514, 0.972], [0.024, 6.888, 2.909], [1.939, 8.237, 2.909], [1.937, 9.601, 0.978], [0.006, 5.492, 4.837], [-0.003, 6.904, 6.773], [1.92, 8.263, 6.774], [1.933, 9.606, 4.831], [3.873, -0.021, 0.992], [3.883, 1.355, 2.908], [5.82, 2.723, 2.909], [5.826, 4.097, 0.999], [3.877, -0.026, 4.817], [3.854, 1.341, 6.773], [5.84, 2.75, 6.773], [5.802, 4.117, 4.809], [3.896, 5.484, 0.994], [3.855, 6.866, 2.932], [5.819, 8.243, 2.913], [5.823, 9.627, 0.952], [3.872, 5.464, 4.817], [3.882, 6.883, 6.748], [5.839, 8.27, 6.771], [5.826, 9.631, 4.858]]}}, "superlattice_before_relaxing": {"cell_A": [[7.758, 0.0, 0.0], [0.0, 10.972, 0.0], [0.0, 0.0, 31.178]], "symbols": ["Ge", "Si", "Si", "Ge", "Si", "Ge", "Si", "Si", "Ge", "Si", "Ge", "Si", "Si", "Ge", "Ge", "Ge", "Ge", "Si", "Si", "Si", "Si", "Ge", "Si", "Ge", "Si", "Si", "Ge", "Ge", "Si", "Ge", "Ge", "Si", "Ge", "Si", "Si", "Ge", "Si", "Ge", "Si", "Si", "Ge", "Si", "Ge", "Si", "Si", "Ge", "Ge", "Ge", "Ge", "Si", "Si", "Si", "Si", "Ge", "Si", "Ge", "Si", "Si", "Ge", "Ge", "Si", "Ge", "Ge", "Si", "Si", "Si", "Si", "Ge", "Si", "Si", "Si", "Si", "Ge", "Si", "Si", "Si", "Ge", "Si", "Si", "Si", "Si", "Si", "Si", "Si", "Si", "Ge", "Ge", "Si", "Ge", "Si", "Ge", "Si", "Si", "Ge", "Si", "Si", "Si", "Si", "Si", "Ge", "Si", "Si", "Si", "Si", "Ge", "Si", "Si", "Si", "Ge", "Si", "Si", "Si", "Si", "Si", "Si", "Si", "Si", "Ge", "Ge", "Si", "Ge", "Si", "Ge", "Si", "Si", "Ge", "Si", "Si"], "positions_A": [[0.03, 0.027, 1.011], [7.757, 1.399, 2.967], [1.942, 2.727, 2.981], [1.965, 4.077, 0.995], [7.731, 0.027, 4.873], [7.757, 1.4, 6.837], [1.943, 2.778, 6.826], [1.941, 4.11, 4.888], [7.729, 5.468, 1.01], [0.001, 6.827, 2.969], [1.944, 8.199, 2.922], [1.94, 9.597, 0.996], [0.028, 5.468, 4.873], [0.001, 6.829, 6.833], [1.945, 8.257, 6.881], [1.943, 9.644, 4.885], [3.85, 0.027, 1.011], [3.879, 1.394, 2.97], [5.815, 2.727, 2.926], [5.794, 4.078, 0.995], [3.906, 0.026, 4.872], [3.879, 1.394, 6.833], [5.814, 2.778, 6.88], [5.818, 4.111, 4.889], [3.906, 5.466, 1.01], [3.88, 6.806, 2.946], [5.816, 8.199, 2.983], [5.819, 9.594, 0.995], [3.852, 5.468, 4.874], [3.879, 6.805, 6.86], [5.814, 8.256, 6.82], [5.815, 9.644, 4.884], [0.03, 0.027, 8.854], [7.757, 1.399, 10.81], [1.942, 2.727, 10.824], [1.965, 4.077, 8.838], [7.731, 0.027, 12.717], [7.757, 1.4, 14.68], [1.943, 2.778, 14.669], [1.941, 4.11, 12.732], [7.729, 5.468, 8.853], [0.001, 6.827, 10.813], [1.944, 8.199, 10.766], [1.94, 9.597, 8.84], [0.028, 5.468, 12.717], [0.001, 6.829, 14.676], [1.945, 8.257, 14.725], [1.943, 9.644, 12.729], [3.85, 0.027, 8.854], [3.879, 1.394, 10.814], [5.815, 2.727, 10.77], [5.794, 4.078, 8.839], [3.906, 0.026, 12.716], [3.879, 1.394, 14.676], [5.814, 2.778, 14.724], [5.818, 4.111, 12.733], [3.906, 5.466, 8.853], [3.88, 6.806, 10.789], [5.816, 8.199, 10.827], [5.819, 9.594, 8.838], [3.852, 5.468, 12.718], [3.879, 6.805, 14.703], [5.814, 8.256, 14.664], [5.815, 9.644, 12.728], [0.008, 0.005, 16.659], [7.756, 1.362, 18.599], [1.939, 2.7, 18.619], [1.931, 4.067, 16.658], [0.004, 10.972, 20.524], [0.023, 1.349, 22.456], [1.919, 2.726, 22.435], [1.955, 4.09, 20.523], [7.74, 5.514, 16.659], [0.024, 6.888, 18.596], [1.939, 8.237, 18.596], [1.937, 9.601, 16.666], [0.006, 5.492, 20.524], [7.755, 6.904, 22.46], [1.92, 8.263, 22.461], [1.933, 9.606, 20.518], [3.873, 10.951, 16.679], [3.883, 1.355, 18.595], [5.82, 2.723, 18.596], [5.826, 4.097, 16.686], [3.877, 10.946, 20.504], [3.854, 1.341, 22.461], [5.84, 2.75, 22.46], [5.802, 4.117, 20.496], [3.896, 5.484, 16.681], [3.855, 6.866, 18.62], [5.819, 8.243, 18.6], [5.823, 9.627, 16.639], [3.872, 5.464, 20.504], [3.882, 6.883, 22.435], [5.839, 8.27, 22.458], [5.826, 9.631, 20.545], [0.008, 0.005, 24.404], [7.756, 1.362, 26.344], [1.939, 2.7, 26.365], [1.931, 4.067, 24.403], [0.004, 10.972, 28.269], [0.023, 1.349, 30.201], [1.919, 2.726, 30.18], [1.955, 4.09, 28.268], [7.74, 5.514, 24.405], [0.024, 6.888, 26.341], [1.939, 8.237, 26.341], [1.937, 9.601, 24.411], [0.006, 5.492, 28.269], [7.755, 6.904, 30.205], [1.92, 8.263, 30.207], [1.933, 9.606, 28.264], [3.873, 10.951, 24.424], [3.883, 1.355, 26.34], [5.82, 2.723, 26.341], [5.826, 4.097, 24.432], [3.877, 10.946, 28.25], [3.854, 1.341, 30.206], [5.84, 2.75, 30.205], [5.802, 4.117, 28.241], [3.896, 5.484, 24.426], [3.855, 6.866, 26.365], [5.819, 8.243, 26.345], [5.823, 9.627, 24.385], [3.872, 5.464, 28.249], [3.882, 6.883, 30.18], [5.839, 8.27, 30.203], [5.826, 9.631, 28.291]]}, "superlattice_after_relaxing": {"cell_A": [[7.758, 0.0, 0.0], [0.0, 10.972, 0.0], [0.0, 0.0, 31.178]], "symbols": ["Ge", "Si", "Si", "Ge", "Si", "Ge", "Si", "Si", "Ge", "Si", "Ge", "Si", "Si", "Ge", "Ge", "Ge", "Ge", "Si", "Si", "Si", "Si", "Ge", "Si", "Ge", "Si", "Si", "Ge", "Ge", "Si", "Ge", "Ge", "Si", "Ge", "Si", "Si", "Ge", "Si", "Ge", "Si", "Si", "Ge", "Si", "Ge", "Si", "Si", "Ge", "Ge", "Ge", "Ge", "Si", "Si", "Si", "Si", "Ge", "Si", "Ge", "Si", "Si", "Ge", "Ge", "Si", "Ge", "Ge", "Si", "Si", "Si", "Si", "Ge", "Si", "Si", "Si", "Si", "Ge", "Si", "Si", "Si", "Ge", "Si", "Si", "Si", "Si", "Si", "Si", "Si", "Si", "Ge", "Ge", "Si", "Ge", "Si", "Ge", "Si", "Si", "Ge", "Si", "Si", "Si", "Si", "Si", "Ge", "Si", "Si", "Si", "Si", "Ge", "Si", "Si", "Si", "Ge", "Si", "Si", "Si", "Si", "Si", "Si", "Si", "Si", "Ge", "Ge", "Si", "Ge", "Si", "Ge", "Si", "Si", "Ge", "Si", "Si"], "positions_A": [[0.033, 0.031, 0.979], [7.757, 1.395, 2.95], [1.939, 2.728, 2.976], [1.956, 4.089, 0.998], [7.73, 0.032, 4.864], [7.757, 1.401, 6.832], [1.943, 2.778, 6.825], [1.942, 4.106, 4.887], [7.732, 5.51, 0.998], [0.002, 6.831, 2.98], [1.94, 8.202, 2.912], [1.931, 9.568, 0.956], [0.028, 5.463, 4.873], [0.001, 6.83, 6.828], [1.945, 8.262, 6.872], [1.944, 9.652, 4.873], [3.846, -0.004, 1.014], [3.879, 1.392, 2.958], [5.817, 2.731, 2.919], [5.801, 4.108, 1.01], [3.907, 0.036, 4.869], [3.879, 1.395, 6.834], [5.814, 2.778, 6.881], [5.817, 4.107, 4.888], [3.901, 5.476, 1.019], [3.878, 6.811, 2.952], [5.818, 8.203, 2.979], [5.827, 9.575, 0.968], [3.851, 5.467, 4.873], [3.879, 6.808, 6.854], [5.814, 8.26, 6.814], [5.814, 9.651, 4.878], [0.03, 0.03, 8.855], [7.758, 1.408, 10.81], [1.943, 2.735, 10.822], [1.965, 4.08, 8.834], [7.729, 0.03, 12.71], [7.755, 1.362, 14.704], [1.938, 2.748, 14.661], [1.94, 4.107, 12.737], [7.728, 5.469, 8.848], [0.001, 6.824, 10.809], [1.944, 8.196, 10.766], [1.94, 9.597, 8.839], [0.026, 5.47, 12.716], [-0.004, 6.847, 14.665], [1.939, 8.28, 14.734], [1.942, 9.652, 12.725], [3.849, 0.028, 8.858], [3.879, 1.401, 10.817], [5.814, 2.733, 10.768], [5.793, 4.08, 8.836], [3.909, 0.03, 12.716], [3.883, 1.369, 14.7], [5.82, 2.76, 14.724], [5.819, 4.106, 12.737], [3.907, 5.468, 8.844], [3.879, 6.8, 10.779], [5.815, 8.194, 10.828], [5.82, 9.594, 8.84], [3.854, 5.47, 12.709], [3.884, 6.849, 14.662], [5.82, 8.303, 14.688], [5.817, 9.649, 12.722], [0.005, 0.003, 16.691], [7.755, 1.365, 18.616], [1.942, 2.696, 18.624], [1.941, 4.053, 16.655], [0.005, 10.968, 20.532], [0.024, 1.348, 22.459], [1.918, 2.727, 22.435], [1.955, 4.093, 20.522], [7.735, 5.472, 16.671], [0.023, 6.885, 18.585], [1.942, 8.235, 18.606], [1.943, 9.63, 16.708], [0.007, 5.496, 20.522], [7.755, 6.903, 22.464], [1.919, 8.26, 22.47], [1.932, 9.598, 20.529], [3.875, 10.98, 16.68], [3.883, 1.356, 18.608], [5.817, 2.718, 18.602], [5.818, 4.064, 16.672], [3.876, 10.937, 20.507], [3.853, 1.34, 22.458], [5.841, 2.751, 22.458], [5.802, 4.121, 20.494], [3.903, 5.474, 16.672], [3.856, 6.862, 18.613], [5.817, 8.241, 18.603], [5.816, 9.648, 16.667], [3.872, 5.465, 20.503], [3.883, 6.882, 22.439], [5.84, 8.268, 22.462], [5.828, 9.627, 20.551], [0.008, 0.005, 24.404], [7.755, 1.353, 26.346], [1.939, 2.69, 26.368], [1.932, 4.063, 24.409], [0.005, 10.971, 28.276], [0.026, 1.384, 30.18], [1.923, 2.754, 30.187], [1.957, 4.091, 28.262], [7.739, 5.512, 24.411], [0.024, 6.892, 26.346], [1.938, 8.241, 26.341], [1.937, 9.602, 24.413], [0.008, 5.488, 28.269], [7.759, 6.887, 30.214], [1.924, 8.241, 30.198], [1.934, 9.6, 28.267], [3.873, 10.95, 24.422], [3.883, 1.348, 26.339], [5.82, 2.715, 26.344], [5.826, 4.092, 24.436], [3.875, 10.942, 28.25], [3.849, 1.364, 30.182], [5.835, 2.766, 30.204], [5.801, 4.12, 28.236], [3.898, 5.484, 24.437], [3.855, 6.872, 26.376], [5.82, 8.249, 26.345], [5.823, 9.628, 24.384], [3.87, 5.461, 28.255], [3.879, 6.84, 30.22], [5.835, 8.227, 30.181], [5.825, 9.628, 28.298]]}, "run_times": ["r²SCAN+rVV10 relaxation of a strained layer in VASP, 2 runs (32 atoms): 1,126 to 1,493 s each on 16 vCPUs (AMD EPYC).", "r²SCAN and HSE06 levels of a strained layer in VASP, 2 runs (32 atoms): 722 to 1,756 s each on 16 vCPUs (AMD EPYC).", "r²SCAN levels of a strained layer, without and with spin–orbit coupling, in VASP, 2 runs (32 atoms): 534 to 733 s each on 16 vCPUs (AMD EPYC, Intel Xeon).", "r²SCAN relaxation of the superlattice in VASP (128 atoms): 944 s on 60 vCPUs (AMD EPYC)."]}